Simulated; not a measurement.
{"material": "amorphous SiO₂/largely crystalline HfO₂ with an oxide layer of 75% Ac and 25% Gd", "family": "dipole layers between amorphous silica and largely crystalline hafnia", "design": {"dopant": "Gd", "codopant": "Ac", "share": 75}, "added_cations_1e14_per_cm2": {"Ac": 5.44, "Gd": 1.81}, "method": "Learned potentials made this structure. NEP89 quenched the two films, and PET-MAD relaxed them, and then, with every mass set to 25 u, melted the middle of the stack at 5000 K, held it at 3200 K for 4.5 ps, cooled it to 1400 K in 9 ps and then to 100 K, and relaxed it. r²SCAN in VASP at 420 eV (PAW, Γ point, dipole correction) then relaxed it for up to 12 steps, towards 0.12 eV/Å. Atoms tagged 0 stayed where the potentials put them, and those tagged 2 moved as one body. A threshold shift is the vacuum step of a blank, which is the same stack with a layer of HfO₂, less this stack's. The learned potential is poor for open 4f shells, so it melted Y in place of Gd, and only the DFT relaxation tells the two apart. There Gd is trivalent, with its 4f electrons held in the core, so their levels are left out of the gap. Our DFT code has no PAW file of Eu, Gd or Yb with 4f in the core, so VASP calculated these cells. The undoped ones are our DFT code's.", "check_against_measurements": "This method missed its check: for six elements, differences between mean shifts were 0.32 V off, where 0.25 was allowed and predicting no change gives 0.44. That supports a large change's direction, and not its size. The other quantities are unchecked. No measured shift was compared for Ac. Measured with Gd alone, in other stacks: about −0.35 V from a cap of unknown dose, though +0.11 V without the gate's silicon overlayer (Caraveo-Frescas et al., Applied Physics Letters, 2012).", "limits": "There is no silicon channel, gate metal or fixed charge, and the layer was put at the interface by hand. The potentials have no explicit long-range electrostatics. PET-MAD's energies favour large dipoles more than r²SCAN's do, so it probably exaggerates differences between layers. The slab's free faces can set its gap. The melt's height is fixed by an assumed volume for each oxide, which the added thickness mostly repeats.", "note": "This is one small glass. Its step scatters from glass to glass by 0.6 to 1.2 V, depending on the layer, so only the mean of many is a prediction. A state's shares are of its weight inside VASP's PAW spheres, and another division would give other shares.", "zero_of_the_shifts": "The blank only adds HfO₂ to HfO₂, which should shift nothing, yet its vacuum step lies 0.26 ± 0.05 V from that of the stack with no layer, for an unknown cause. So the zero of these shifts is unsure by about that much, and those from the blank were mostly more negative than the measured ones.", "threshold_shift_of_all_cells_V": {"mean": -0.62, "standard_error": 0.065, "cells": 128, "mean_from_the_stack_with_no_layer": -0.355}, "r2SCAN": {"vacuum_step_hafnia_less_silica_eV": -0.98, "slab_gap_eV": 4.136, "highest_filled_state_shares": {"O": 0.85, "Si": 0.0, "Hf": 0.02, "Ac": 0.11, "Gd": 0.02}, "lowest_empty_state_shares": {"O": 0.15, "Si": 0.0, "Hf": 0.85, "Ac": 0.0, "Gd": 0.0}, "threshold_shift_V": -0.7, "largest_force_left_eV_per_angstrom": 0.091, "dopants": {"Ac": {"effective_coordination_number": 5.26, "oxygen_bond_angstrom": 2.516, "share_of_its_oxygens_on_Si": 0.36, "share_of_its_oxygens_on_Hf": 0.6}, "Gd": {"effective_coordination_number": 5.67, "oxygen_bond_angstrom": 2.3, "share_of_its_oxygens_on_Si": 0.5, "share_of_its_oxygens_on_Hf": 0.4}}, "Si_O_Si_bridges": 43, "oxygens_on_one_Si": 10, "O_O_bonds": 0}, "structure_from_the_learned_potentials": {"cell_angstrom": [10.5, 10.5, 30.0], "elements": "O O Si O O Si O Si Si O O O Si O O O O O O O O O O Si O O O O O Si Si O Si Si O O O O Si O O O O Si Si O Si Si Si O O Si Si O Si O O O Si O O O Si O Si O O Si O O O Si O O Hf O O O Hf O Hf O O O O O O Hf O O Hf O O O O O Hf O Hf O Hf O Hf O Hf Hf O Hf Hf Hf O Hf O O Hf O O Hf O Hf O Hf O O O O O O O O Hf Hf O Hf O O O O Hf O Hf O O O O O Ac O O Ac O O Ac Ac Gd O O O Ac O Ac Gd O O", "tags": "10111001000001111011110001100110010111100010001010000010110100100001101012122121121112211211112112221122221222212121212211221221111211122221121211111111111111111111", "positions_angstrom": [[6.928, 7.59, 11.559], [4.267, 9.809, 8.848], [3.927, 1.27, 11.555], [9.922, 3.386, 13.791], [3.86, 2.817, 11.065], [1.011, 0.326, 6.8], [6.202, 9.382, 6.927], [8.298, 0.536, 12.02], [4.406, 6.244, 7.269], [1.91, 1.123, 5.699], [3.037, 5.492, 7.66], [6.726, 3.792, 5.24], [10.164, 8.204, 6.688], [1.108, 6.524, 10.127], [9.823, 1.243, 12.204], [0.946, 7.89, 12.455], [9.158, 3.707, 11.246], [7.624, 4.59, 7.658], [1.971, 8.892, 10.187], [7.707, 0.183, 13.461], [5.216, 0.357, 11.465], [2.72, 0.662, 10.587], [8.337, 10.475, 7.918], [10.288, 6.881, 9.229], [7.386, 8.302, 8.966], [2.052, 3.973, 9.471], [8.405, 9.731, 11.046], [5.408, 3.419, 7.521], [9.9, 5.67, 8.223], [1.827, 7.599, 11.119], [6.689, 6.974, 13.054], [10.489, 1.35, 7.506], [3.357, 1.663, 6.226], [2.484, 3.689, 11.004], [8.288, 2.269, 6.586], [1.205, 2.991, 11.76], [2.901, 4.902, 12.009], [6.056, 0.345, 15.471], [7.954, 8.25, 10.489], [9.252, 4.658, 5.736], [2.946, 2.609, 7.507], [0.332, 9.541, 6.075], [3.512, 1.166, 13.166], [2.288, 4.052, 7.835], [7.985, 3.82, 6.267], [8.599, 2.178, 9.222], [7.948, 2.953, 10.457], [4.647, 9.438, 7.307], [2.743, 10.054, 9.391], [0.233, 6.815, 6.053], [1.908, 10.267, 8.025], [6.268, 4.406, 8.511], [8.918, 1.454, 7.824], [4.84, 5.424, 5.903], [3.16, 7.778, 15.093], [10.433, 8.205, 8.302], [3.371, 7.311, 11.587], [6.697, 3.884, 9.985], [7.622, 9.087, 7.581], [9.205, 7.222, 10.399], [4.16, 0.255, 6.453], [5.475, 5.844, 8.478], [10.164, 2.928, 12.288], [4.175, 7.852, 7.059], [10.364, 5.351, 6.691], [8.543, 8.26, 6.528], [1.026, 4.237, 6.834], [3.696, 6.141, 12.664], [6.347, 8.196, 14.063], [4.233, 2.712, 5.309], [7.431, 1.798, 11.461], [5.255, 3.833, 5.925], [9.849, 9.092, 14.617], [6.612, 0.754, 24.7], [6.824, 2.342, 20.642], [6.615, 4.254, 24.71], [1.36, 0.752, 24.701], [0.032, 0.797, 21.032], [2.656, 9.494, 24.332], [8.987, 0.079, 16.884], [6.702, 6.106, 20.634], [9.382, 2.502, 22.941], [5.526, 0.776, 21.158], [1.231, 0.455, 15.501], [7.914, 6.212, 13.78], [9.053, 7.754, 24.753], [6.66, 6.0, 22.748], [4.408, 4.203, 19.135], [3.208, 2.779, 19.938], [6.657, 9.504, 22.743], [9.502, 4.112, 18.797], [2.538, 0.4, 20.487], [0.092, 7.762, 21.134], [5.446, 7.719, 21.098], [6.661, 2.51, 22.746], [0.129, 5.9, 18.779], [9.378, 1.07, 18.776], [1.408, 5.998, 22.748], [2.659, 2.498, 24.334], [6.612, 7.755, 24.702], [6.631, 9.435, 20.594], [8.428, 5.191, 17.28], [7.908, 9.5, 24.327], [4.128, 9.496, 22.941], [10.494, 0.752, 23.227], [7.909, 2.5, 24.331], [7.816, 0.43, 19.911], [7.909, 6.001, 24.334], [2.657, 5.996, 24.336], [10.494, 7.751, 23.228], [3.802, 7.748, 24.759], [4.155, 0.913, 19.406], [3.807, 4.246, 24.76], [8.822, 2.598, 17.52], [5.243, 7.748, 23.231], [9.748, 7.784, 16.774], [4.131, 5.998, 22.948], [0.319, 9.554, 16.541], [1.36, 7.748, 24.704], [10.497, 4.251, 23.231], [0.507, 4.243, 20.969], [1.062, 9.494, 20.522], [9.053, 0.748, 24.752], [9.38, 9.502, 22.935], [5.752, 4.219, 20.993], [3.801, 0.743, 24.754], [1.411, 2.508, 22.747], [3.564, 0.708, 17.6], [8.625, 2.798, 20.072], [5.632, 2.411, 19.032], [1.246, 6.165, 20.416], [5.248, 4.25, 23.235], [3.049, 5.568, 19.716], [1.388, 2.361, 20.629], [6.266, 3.278, 15.303], [4.133, 2.5, 22.947], [1.407, 9.499, 22.744], [9.056, 4.249, 24.754], [5.242, 0.748, 23.228], [7.718, 7.904, 19.848], [8.664, 6.962, 18.201], [1.364, 4.251, 24.709], [5.281, 9.683, 19.167], [9.381, 6.001, 22.944], [5.716, 5.829, 18.861], [0.284, 9.976, 18.642], [4.134, 7.717, 18.563], [2.943, 6.449, 14.088], [2.172, 8.033, 19.752], [8.255, 2.156, 15.264], [1.701, 8.046, 15.78], [4.268, 4.102, 17.181], [10.276, 6.789, 14.364], [6.126, 5.484, 16.143], [7.652, 9.196, 15.687], [8.355, 5.42, 19.879], [7.098, 7.631, 17.081], [3.488, 9.062, 14.16], [4.229, 1.962, 15.82], [0.437, 2.494, 18.884], [1.344, 10.297, 13.308], [5.382, 10.08, 13.475], [4.253, 7.336, 16.175], [5.302, 6.033, 12.969]]}, "structure_after_r2SCAN": {"cell_angstrom": [10.5, 10.5, 30.0], "elements": "O O Si O O Si O Si Si O O O Si O O O O O O O O O O Si O O O O O Si Si O Si Si O O O O Si O O O O Si Si O Si Si Si O O Si Si O Si O O O Si O O O Si O Si O O Si O O O Si O O Hf O O O Hf O Hf O O O O O O Hf O O Hf O O O O O Hf O Hf O Hf O Hf O Hf Hf O Hf Hf Hf O Hf O O Hf O O Hf O Hf O Hf O O O O O O O O Hf Hf O Hf O O O O Hf O Hf O O O O O Ac O O Ac O O Ac Ac Gd O O O Ac O Ac Gd O O", "tags": "10111001000001111011110001100110010111100010001010000010110100100001101012122121121112211211112112221122221222212121212211221221111211122221121211111111111111111111", "positions_angstrom": [[6.885, 7.578, 11.478], [4.267, 9.809, 8.848], [3.871, 1.275, 11.475], [9.931, 3.527, 13.759], [3.824, 2.827, 11.005], [1.011, 0.326, 6.8], [6.202, 9.382, 6.927], [8.238, 0.49, 11.97], [4.406, 6.244, 7.269], [1.91, 1.123, 5.699], [3.037, 5.492, 7.66], [6.726, 3.792, 5.24], [10.164, 8.204, 6.688], [1.154, 6.508, 10.015], [9.704, 1.275, 12.269], [0.969, 7.733, 12.382], [9.097, 3.694, 11.246], [7.624, 4.59, 7.658], [2.008, 8.893, 10.221], [7.611, 0.019, 13.347], [5.145, 0.353, 11.325], [2.645, 0.724, 10.488], [8.337, 10.475, 7.918], [10.288, 6.881, 9.229], [7.386, 8.302, 8.966], [1.982, 3.942, 9.435], [8.458, 9.718, 10.971], [5.408, 3.419, 7.521], [9.9, 5.67, 8.223], [1.866, 7.527, 11.064], [6.62, 6.856, 12.924], [10.489, 1.35, 7.506], [3.357, 1.663, 6.226], [2.406, 3.627, 10.959], [8.288, 2.269, 6.586], [1.131, 2.906, 11.693], [2.769, 4.843, 11.956], [5.925, 0.221, 15.302], [7.962, 8.232, 10.473], [9.252, 4.658, 5.736], [2.946, 2.609, 7.507], [0.332, 9.541, 6.075], [3.419, 1.13, 13.055], [2.288, 4.052, 7.835], [7.985, 3.82, 6.267], [8.599, 2.178, 9.222], [7.909, 2.93, 10.454], [4.647, 9.438, 7.307], [2.74, 10.051, 9.384], [0.233, 6.815, 6.053], [1.908, 10.267, 8.025], [6.268, 4.406, 8.511], [8.918, 1.454, 7.824], [4.84, 5.424, 5.903], [3.058, 7.705, 14.918], [10.433, 8.205, 8.302], [3.422, 7.196, 11.444], [6.676, 3.877, 9.975], [7.622, 9.087, 7.581], [9.206, 7.196, 10.391], [4.16, 0.255, 6.453], [5.475, 5.844, 8.478], [10.118, 2.943, 12.296], [4.175, 7.852, 7.059], [10.364, 5.351, 6.691], [8.543, 8.26, 6.528], [1.026, 4.237, 6.834], [3.67, 6.034, 12.552], [6.174, 8.025, 13.94], [4.233, 2.712, 5.309], [7.368, 1.75, 11.41], [5.255, 3.833, 5.925], [9.805, 8.964, 14.436], [6.377, 0.546, 24.353], [6.573, 2.145, 20.297], [6.38, 4.046, 24.363], [1.125, 0.544, 24.354], [-0.209, 0.604, 20.721], [2.421, 9.286, 23.985], [8.881, -0.007, 16.632], [6.478, 5.922, 20.3], [9.147, 2.294, 22.594], [5.291, 0.586, 20.844], [1.124, 0.363, 15.296], [7.859, 6.123, 13.634], [8.818, 7.546, 24.406], [6.425, 5.792, 22.402], [4.169, 4.022, 18.839], [2.959, 2.581, 19.595], [6.422, 9.296, 22.396], [9.278, 3.921, 18.539], [2.29, 0.218, 20.193], [-0.16, 7.56, 20.818], [5.226, 7.521, 20.778], [6.426, 2.302, 22.4], [-0.044, 5.68, 18.499], [9.164, 0.895, 18.526], [1.173, 5.79, 22.402], [2.424, 2.29, 23.987], [6.377, 7.547, 24.355], [6.412, 9.242, 20.266], [8.338, 5.048, 16.972], [7.673, 9.292, 23.98], [3.893, 9.288, 22.594], [10.259, 0.544, 22.88], [7.674, 2.292, 23.984], [7.567, 0.252, 19.601], [7.674, 5.793, 23.987], [2.422, 5.788, 23.989], [10.259, 7.543, 22.881], [3.567, 7.54, 24.412], [3.916, 0.72, 19.109], [3.572, 4.038, 24.414], [8.526, 2.43, 17.343], [5.008, 7.54, 22.884], [9.621, 7.665, 16.576], [3.896, 5.79, 22.601], [0.203, 9.452, 16.286], [1.125, 7.54, 24.357], [10.262, 4.043, 22.884], [0.271, 4.033, 20.669], [0.836, 9.294, 20.215], [8.818, 0.54, 24.405], [9.145, 9.294, 22.588], [5.516, 4.016, 20.682], [3.566, 0.535, 24.407], [1.176, 2.3, 22.4], [3.291, 0.435, 17.351], [8.39, 2.616, 19.831], [5.374, 2.216, 18.696], [1.039, 5.968, 20.127], [5.013, 4.042, 22.888], [2.824, 5.365, 19.458], [1.17, 2.152, 20.305], [6.049, 3.169, 15.052], [3.898, 2.293, 22.6], [1.172, 9.291, 22.398], [8.821, 4.041, 24.408], [5.007, 0.54, 22.882], [7.515, 7.707, 19.597], [8.535, 6.784, 17.961], [1.129, 4.043, 24.362], [5.054, 9.504, 18.888], [9.146, 5.793, 22.598], [5.493, 5.62, 18.568], [0.07, 9.794, 18.393], [3.888, 7.54, 18.291], [2.911, 6.338, 13.964], [1.932, 7.82, 19.517], [8.053, 2.062, 15.072], [1.631, 7.928, 15.681], [3.978, 4.005, 16.908], [10.224, 6.544, 14.334], [5.959, 5.383, 15.898], [7.56, 9.052, 15.503], [8.135, 5.246, 19.562], [6.988, 7.468, 16.894], [3.327, 8.968, 13.948], [4.011, 1.849, 15.623], [0.21, 2.306, 18.586], [1.211, 10.183, 13.101], [5.262, 9.954, 13.334], [4.214, 7.297, 15.941], [5.278, 5.857, 12.791]]}, "run_times": ["melt and quench of 2 cells with the learned potential PET-MAD, 64 runs (164 atoms): 2,941 to 5,178 s each on 4 vCPUs (AMD EPYC, Intel Xeon).", "r²SCAN relaxation in VASP, 128 runs (164 atoms): 1,108 to 4,688 s each on 16 vCPUs (AMD EPYC, Intel Xeon).", "HSE06 single point in VASP, 4 runs (164 atoms): 1,620 to 2,258 s each on 16 vCPUs (AMD EPYC, Intel Xeon)."]}